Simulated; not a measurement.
{"material": "amorphous Si₅₈H₂₂C₁₅N₅ at 1.983 g/cm³", "family": "covalent amorphous films", "design": {"base": "Si", "second": "H", "second_percent": 22, "third": "C", "third_percent": 15, "fourth": "N", "fourth_percent": 5, "packing": 85}, "nominal_atomic_percent": {"C": 15.0, "H": 22.0, "N": 5.0, "Si": 58.0}, "method": "One cell of this glass, which learned potentials quenched from the melt and DFT then relaxed. One cell's values scatter about the glass's. Springs hindered gas molecules from forming while it was hot, and where there is Si they also hinder any O from bonding to C or H. The density is an input. So fast a quench leaves far more dangling bonds than a real film has, and the composition may really crystallise or unmix. VASP then calculated the cells in r²SCAN+rVV10 at one k-point, without spin. A cell counts as relaxed if no force is over 0.15 eV/Å. A learned potential proposes how the ions follow a strain or a field, and directions in which it slides are pinned. That can leave one cell's modulus a fifth too high. The moduli are Voigt's averages, an upper bound. Neighbours are counted within 0.4 Å of the sum of their covalent radii but not across four-membered rings, and their means are over the atoms other than hydrogen. The mean bond length averages each kind of bond's median, and leaves out bonds to hydrogen. The formation energy is from the elements' crystals and molecules, whose runs had their own cutoff and k-meshes, with no correction. The electrons' responses are plain r²SCAN's. The spectrum is of independent electrons on a finer mesh, with the empty bands raised by HSE06's shift. The index is at 633 nm, from ε∞ in a finite field, with that spectrum's dispersion. A defect's absorption can pull a cell's index below √ε∞.", "check_against_measurements": {"summary": "Against measurements on deposited films, at their measured densities, this method's mean error, and its root-mean-square error in a change, were: Young's modulus 15% high and 31% (9 cases, and 4 with no value); index 31% high and 76% (10 cases, and 7 with no value); dielectric constant κ 4% low and 23% (13 cases, and 1 with no value). Over amorphous materials of all sorts, they were 1% high and 2% for 50 bond lengths, and 1% high and 13% for 53 coordination numbers. The index did no better than predicting no change. No formation energy or thermal conductivity was compared.", "properties": {"Young's modulus": {"bar": "missed, with an error in a change of 31%, against a bar of 22% and 143% for predicting no change", "least_change_taken_as_resolved": "37%"}, "dielectric constant κ": {"bar": "missed, with an error in a change of 23%, against a bar of 15% and 40% for predicting no change", "least_change_taken_as_resolved": "27%"}, "mean bond length": {"bar": "missed, with an error in a change of 2.7% among films, against a bar of 2% and 22% for predicting no change", "least_change_taken_as_resolved": "4%"}, "mean coordination number": {"bar": "missed, with an error in a change of 13% (15% among films), against a bar of 10% and 69% for predicting no change", "least_change_taken_as_resolved": "17%"}}, "failed": {"refractive index": "an error in a change of 76%, against a bar of 3.5% and 18% for predicting no change"}}, "caution": "Some of these results are doubtful; see the notes after them.", "atoms_in_the_cell": {"C": 17, "H": 26, "N": 6, "Si": 68}, "density_g_per_cm3": 1.983, "youngs_modulus_gpa": 85.241, "mean_coordination": 3.758, "mean_bond_length_angstrom": 2.185, "formation_energy_ev_per_atom": 0.151, "pressure_gpa": -2.714, "bulk_modulus_gpa": 53.872, "shear_modulus_gpa": 34.475, "hse06_gap_between_levels_at_gamma_ev": 0.261, "failures": ["It gave no response to a field. Its gap in r²SCAN is under 0.25 eV, which is too narrow for a finite field."], "structure_from_the_learned_potential": {"cubic_cell_side_angstrom": 12.304, "positions_angstrom": {"C": [[2.171, 6.163, 5.704], [5.95, 5.316, 4.038], [5.306, 6.607, 3.525], [10.538, 7.134, 1.628], [4.201, 4.872, 9.194], [8.094, 3.632, 4.529], [4.425, 3.103, 5.371], [2.104, 8.798, 8.719], [1.695, 5.493, 7.048], [5.022, 3.792, 6.387], [5.468, 2.165, 9.154], [4.952, 4.838, 10.343], [1.816, 9.272, 7.344], [6.711, 6.96, 11.635], [3.121, 7.764, 8.897], [7.689, 4.245, 9.42], [7.989, 2.771, 5.393]], "H": [[9.352, 4.843, 6.9], [7.627, 6.381, 11.487], [11.597, 7.583, 5.656], [5.566, 6.733, 2.47], [8.128, 8.712, 8.346], [3.997, 8.693, 4.657], [11.425, 0.77, 7.714], [4.211, 6.516, 3.51], [3.4, 4.472, 3.36], [7.831, 5.273, 9.754], [6.495, 7.44, 10.673], [0.908, 8.812, 6.923], [7.291, 5.489, 6.569], [3.931, 7.847, 8.158], [8.622, 3.71, 9.588], [0.729, 5.942, 7.336], [1.72, 10.188, 2.447], [2.856, 5.486, 5.193], [8.852, 7.626, 6.332], [2.629, 8.982, 6.67], [2.756, 7.06, 5.922], [1.578, 1.793, 3.354], [4.603, 1.679, 0.168], [7.509, 4.297, 8.346], [3.551, 7.758, 9.905], [5.173, 6.505, 6.359]], "N": [[12.116, 7.973, 4.869], [5.238, 3.117, 2.187], [8.679, 6.289, 3.248], [7.768, 4.086, 1.799], [6.597, 2.963, 11.871], [3.899, 6.633, 0.236]], "Si": [[12.051, 4.688, 3.697], [3.803, 0.075, 2.648], [10.821, 2.252, 10.46], [5.994, 11.456, 2.389], [8.841, 0.834, 10.147], [11.722, 7.891, 10.972], [4.753, 3.9, 3.658], [6.283, 10.853, 9.615], [2.041, 2.477, 10.863], [11.258, 1.028, 4.57], [8.462, 1.773, 6.845], [7.826, 11.178, 3.996], [2.253, 0.783, 4.24], [2.875, 10.055, 11.879], [6.236, 3.924, 0.963], [6.862, 1.006, 8.525], [2.637, 5.848, 8.741], [6.722, 9.878, 5.662], [1.461, 4.941, 10.595], [1.18, 3.604, 7.045], [11.705, 11.614, 7.91], [6.221, 3.469, 10.273], [9.052, 2.972, 1.224], [1.225, 9.377, 10.239], [11.65, 3.734, 8.802], [0.23, 0.851, 11.143], [1.613, 7.306, 2.008], [3.029, 2.03, 6.116], [2.275, 3.315, 0.785], [0.091, 3.49, 1.658], [10.802, 3.946, 12.215], [11.493, 5.479, 10.504], [12.201, 12.301, 1.027], [3.908, 1.186, 9.764], [10.319, 5.892, 2.816], [5.98, 5.326, 5.92], [11.048, 1.664, 2.289], [1.517, 11.155, 7.058], [11.92, 8.095, 1.002], [7.648, 4.908, 3.332], [5.677, 11.319, 7.396], [5.39, 8.431, 4.183], [4.059, 2.041, 1.494], [4.636, 11.584, 11.092], [10.251, 10.447, 6.479], [7.847, 10.229, 11.373], [0.594, 11.567, 4.864], [5.282, 5.778, 11.969], [11.943, 11.114, 10.108], [10.213, 9.89, 11.171], [10.936, 10.291, 1.082], [9.579, 9.84, 3.001], [2.056, 11.27, 1.47], [7.763, 1.66, 12.043], [11.707, 3.188, 5.477], [0.921, 6.703, 4.29], [9.287, 0.052, 5.462], [8.491, 8.947, 6.921], [3.563, 8.228, 0.948], [7.188, 8.354, 0.531], [3.484, 0.165, 7.594], [5.494, 9.206, 1.987], [10.066, 3.555, 7.104], [6.611, 11.97, 0.199], [8.882, 7.738, 2.119], [11.439, 9.602, 4.587], [2.412, 5.674, 0.424], [4.464, 3.364, 8.104]]}}, "structure_relaxed_by_dft": {"cubic_cell_side_angstrom": 12.304, "positions_angstrom": {"C": [[2.193, 6.155, 5.652], [5.958, 5.311, 4.03], [5.351, 6.618, 3.497], [10.504, 7.146, 1.573], [4.276, 4.9, 9.168], [8.078, 3.612, 4.572], [4.41, 3.116, 5.382], [2.061, 8.762, 8.716], [1.72, 5.498, 7.007], [5.044, 3.811, 6.384], [5.474, 2.158, 9.188], [4.964, 4.858, 10.376], [1.648, 9.233, 7.394], [6.747, 6.933, 11.673], [3.148, 7.803, 8.81], [7.726, 4.223, 9.441], [7.904, 2.771, 5.455]], "H": [[9.292, 4.821, 6.933], [7.666, 6.334, 11.614], [11.6, 7.611, 5.655], [5.69, 6.759, 2.466], [8.176, 8.71, 8.319], [3.996, 8.697, 4.682], [11.405, 0.81, 7.768], [4.254, 6.529, 3.405], [3.408, 4.496, 3.329], [8.032, 5.142, 9.95], [6.607, 7.375, 10.677], [0.58, 9.006, 7.217], [7.309, 5.559, 6.553], [3.867, 7.883, 7.98], [8.587, 3.547, 9.45], [0.76, 5.96, 7.315], [1.726, 10.149, 2.461], [2.833, 5.442, 5.12], [8.954, 7.616, 6.317], [2.228, 8.785, 6.58], [2.841, 7.018, 5.853], [1.579, 1.813, 3.343], [4.596, 1.697, 0.143], [7.504, 4.489, 8.404], [3.675, 7.805, 9.773], [5.15, 6.504, 6.336]], "N": [[12.131, 8.001, 4.872], [5.249, 3.103, 2.193], [8.685, 6.286, 3.236], [7.782, 4.05, 1.823], [6.622, 2.967, 11.875], [3.931, 6.626, 0.303]], "Si": [[12.031, 4.71, 3.705], [3.799, 0.076, 2.613], [10.822, 2.27, 10.492], [5.991, 11.466, 2.381], [8.938, 0.757, 10.201], [11.686, 7.868, 10.899], [4.749, 3.896, 3.663], [6.19, 10.786, 9.583], [2.036, 2.502, 10.889], [11.262, 1.026, 4.591], [8.418, 1.751, 6.888], [7.837, 11.195, 3.982], [2.274, 0.803, 4.219], [2.858, 10.033, 11.869], [6.25, 3.912, 0.973], [6.831, 0.954, 8.576], [2.687, 5.841, 8.696], [6.751, 9.85, 5.627], [1.526, 4.967, 10.589], [1.18, 3.6, 6.99], [11.695, 11.652, 7.93], [6.231, 3.488, 10.282], [9.072, 2.953, 1.223], [1.191, 9.344, 10.278], [11.64, 3.7, 8.783], [0.238, 0.848, 11.144], [1.577, 7.323, 1.967], [2.994, 2.053, 6.154], [2.266, 3.313, 0.828], [0.1, 3.489, 1.697], [10.852, 3.946, 12.237], [11.533, 5.442, 10.492], [12.202, 0.001, 1.029], [3.888, 1.214, 9.797], [10.317, 5.882, 2.741], [5.996, 5.34, 5.908], [11.055, 1.664, 2.309], [1.507, 11.176, 7.063], [11.895, 8.108, 0.942], [7.665, 4.895, 3.353], [5.681, 11.345, 7.358], [5.388, 8.425, 4.189], [4.061, 2.05, 1.48], [4.594, 11.596, 11.089], [10.255, 10.479, 6.47], [7.794, 10.224, 11.364], [0.628, 11.571, 4.848], [5.303, 5.774, 11.984], [11.933, 11.11, 10.123], [10.174, 9.901, 11.156], [10.921, 10.3, 1.067], [9.605, 9.836, 3.02], [2.035, 11.247, 1.483], [7.763, 1.632, 12.042], [11.678, 3.197, 5.475], [0.919, 6.734, 4.268], [9.278, 0.08, 5.464], [8.533, 8.93, 6.888], [3.564, 8.236, 0.963], [7.164, 8.358, 0.557], [3.455, 0.182, 7.623], [5.473, 9.229, 1.998], [10.031, 3.543, 7.099], [6.553, 11.977, 0.179], [8.872, 7.756, 2.142], [11.469, 9.632, 4.586], [2.438, 5.656, 0.426], [4.487, 3.384, 8.104]]}}, "notes_on_the_results": {"known_limit": "A later test found that the cells of amorphous Si₅₈H₂₂C₁₅N₅ at 1.983 g/cm³ (a packing of 85) have partly unmixed. On average, Si is 81% of the atoms in a cell's richer half and 41% in the other, where a random mix would give about 66% and 51%. The means over the cells may therefore depend on their size, and needn't be a uniform film's. "}, "run_times": ["melt and quenches on learned NEPs in LAMMPS, and an anneal on PET-MAD-S 1.6, 6 runs (117 to 119 atoms): 3,050 to 3,279 s each on 4 vCPUs (Intel Xeon).", "r²SCAN+rVV10 relaxation in VASP, 6 runs (117 to 119 atoms): 724 to 2,940 s each on 16 vCPUs (AMD EPYC).", "r²SCAN response to a field in VASP, 2 runs (119 atoms): 3,110 to 3,461 s each on 16 vCPUs (AMD EPYC).", "r²SCAN+rVV10 force constants in VASP (119 atoms): 1,026 s on 16 vCPUs (AMD EPYC).", "r²SCAN+rVV10 elastic constants in VASP, 6 runs (117 to 119 atoms): 1,051 to 4,948 s each on 16 vCPUs (AMD EPYC).", "HSE06 levels in VASP, 4 runs (117 to 119 atoms): 102 to 364 s each on 16 vCPUs (AMD EPYC, Intel Xeon).", "r²SCAN optical spectrum in VASP, 4 runs (117 to 119 atoms): 715 to 1,388 s each on 16 vCPUs (AMD EPYC).", "r²SCAN+rVV10 force constants in VASP, with no result: 588 s on 16 vCPUs (AMD EPYC).", "r²SCAN response to a field in VASP, with no result, 2 runs: 80 to 121 s each on 16 vCPUs (AMD EPYC, Intel Xeon)."]}